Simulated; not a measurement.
{"material": "amorphous Mg₀.₆Si₀.₄O₁.₀₂N₀.₂₅ on GaN", "family": "amorphous insulators on GaN and silicon carbide", "design": {"channel": "GaN", "host": "Mg", "guest": "Si", "share": 0.4, "nitrogen": 0.2}, "what": "one periodic stack of amorphous Mg₀.₆Si₀.₄O₁.₀₂N₀.₂₅ and GaN(0001), with two interfaces", "formula": "Ga120Mg36H18N138O66Si24", "method": "Quenched from the melt with the learned potential PET-MAD, and partly relaxed in r²SCAN with the channel's inner planes held. The barriers use this stack's line-up, HSE06 edges for the channel, and dielectric-dependent PBE0 edges for the vibrating glass. The channel is two mirrored halves, whose backs are capped with hydrogen and face each other across a gap.", "check_against_measurements": {"summary": "Barriers for holes were compared with 18 photoemission values from three groups, mostly of simple oxides on GaN. A change of insulator within one group's values was 0.63 eV off, against 1.03 eV for predicting no change, but among the metal oxides alone it was hardly better than predicting no change. Barriers for electrons failed the same check (1.6 eV off, no better than no change), and oxynitrides, the interface's own dipole and the other properties are unchecked.", "properties": {"barrier for holes": {"bar": "missed, with an error in a change of 0.63 eV, where 0.5 was allowed and predicting no change gives 1.03", "least_change_taken_as_resolved": "0.65 eV"}}, "failed": {"barrier for electrons": "an error in a change of 1.63 eV, against a bar of 0.50 and 1.60 for predicting no change"}}, "known_limit": "Against 12 measured cases on GaN and SiC, ten of this method's conduction edges were within about 0.8 eV, as often high as low. MgO's was about 3 eV too low, and that of an oxide of Al and Ti 1.5 eV too high. So a change in the barrier for electrons between insulators was no better than predicting none.", "caveats": ["By our own rule, a cell is partly crystallised if its cations' strongest Bragg peak is over half a perfect crystal's. Glassy ones have 0.15 to 0.4 of it, and some lie between.", "The hybrid's gaps of these glasses can miss those of real films by about 2 eV either way. Silica's is 9.9 eV against a measured 8.9 (Afanas'ev and Stesmans, 2000), and MgO's barriers on GaN are 2.3 eV for holes and 0.1 for electrons, against a measured 1.2 and 2.8 (Supardan and colleagues, 2019)."], "why_null": "On GaN, this method put the conduction edge about 3 eV too low for MgO, and 1.5 eV too high for an oxide of Al and Ti, so it gives no barrier for electrons for insulators like those.", "against_photoemission": "This very pair wasn't compared. In the check's MgO on GaN, the insulator's conduction edge over the channel's valence edge is 2.91 eV below one group's measured value, and the barrier for holes is 1.12 eV above one group's measured value. Nitrogen moves the valence edge, and this design may miss by another amount.", "quench_ps": 13.8, "partly_crystallised": false, "strongest_bragg_peak_of_the_cations": 0.248, "barriers_ev": {"electrons": null, "holes": 0.798}, "r2scan_gap_at_one_k_point_ev": 1.495, "largest_force_left_ev_angstrom": 0.061, "structure_from_learned_potential": {"lattice_angstrom": [[9.567, 5.524, 0.0], [-9.567, 5.524, 0.0], [0.0, 0.0, 47.296]], "sites_fractional": [["Ga", 0.0011, 0.4994, 0.5914], ["Ga", 0.1635, 0.8418, 0.5915], ["Ga", 0.006, 0.0092, 0.5945], ["Ga", 0.1738, 0.3392, 0.5927], ["Ga", 0.3434, 0.6733, 0.5916], ["Ga", 0.3395, 0.1706, 0.5934], ["Ga", 0.5074, 0.5083, 0.5924], ["Ga", 0.6755, 0.8418, 0.5936], ["Ga", 0.5042, 0.0048, 0.5904], ["Ga", 0.6699, 0.3376, 0.5937], ["Ga", 0.8356, 0.6743, 0.5954], ["Ga", 0.8428, 0.1747, 0.5939], ["N", 0.1686, 0.6713, 0.5803], ["N", 0.3356, 0.0037, 0.5787], ["N", 0.1755, 0.1741, 0.58], ["N", 0.3391, 0.5035, 0.5792], ["N", 0.5081, 0.8403, 0.5788], ["N", 0.5037, 0.3389, 0.5801], ["N", 0.6724, 0.6725, 0.5792], ["N", 0.8405, 0.0096, 0.5798], ["N", 0.6758, 0.1739, 0.5795], ["N", 0.8361, 0.5064, 0.5814], ["N", 0.9957, 0.8383, 0.5793], ["N", 0.0066, 0.3372, 0.5788], ["Ga", 0.1671, 0.6675, 0.5385], ["Ga", 0.3333, 0.0005, 0.5377], ["Ga", 0.1676, 0.1672, 0.5386], ["Ga", 0.334, 0.4999, 0.538], ["Ga", 0.5016, 0.8341, 0.5378], ["Ga", 0.5001, 0.3339, 0.5385], ["Ga", 0.6679, 0.6677, 0.5383], ["Ga", 0.8344, 0.0013, 0.5387], ["Ga", 0.669, 0.1682, 0.5383], ["Ga", 0.8332, 0.5014, 0.5388], ["Ga", 0.9982, 0.8336, 0.5383], ["Ga", 0.0005, 0.333, 0.5378], ["N", 0.0, 0.5, 0.5248], ["N", 0.1667, 0.8333, 0.5248], ["N", 0.0, 0.0, 0.5248], ["N", 0.1667, 0.3333, 0.5248], ["N", 0.3333, 0.6667, 0.5248], ["N", 0.3333, 0.1667, 0.5248], ["N", 0.5, 0.5, 0.5248], ["N", 0.6667, 0.8333, 0.5248], ["N", 0.5, 0.0, 0.5248], ["N", 0.6667, 0.3333, 0.5248], ["N", 0.8333, 0.6667, 0.5248], ["N", 0.8333, 0.1667, 0.5248], ["Ga", 0.0, 0.5, 0.4834], ["Ga", 0.1667, 0.8333, 0.4834], ["Ga", 0.0, 0.0, 0.4834], ["Ga", 0.1667, 0.3333, 0.4834], ["Ga", 0.3333, 0.6667, 0.4834], ["Ga", 0.3333, 0.1667, 0.4834], ["Ga", 0.5, 0.5, 0.4834], ["Ga", 0.6667, 0.8333, 0.4834], ["Ga", 0.5, 0.0, 0.4834], ["Ga", 0.6667, 0.3333, 0.4834], ["Ga", 0.8333, 0.6667, 0.4834], ["Ga", 0.8333, 0.1667, 0.4834], ["N", 0.1667, 0.6667, 0.4699], ["N", 0.3333, 1.0, 0.4699], ["N", 0.1667, 0.1667, 0.4699], ["N", 0.3333, 0.5, 0.4699], ["N", 0.5, 0.8333, 0.4699], ["N", 0.5, 0.3333, 0.4699], ["N", 0.6667, 0.6667, 0.4699], ["N", 0.8333, 1.0, 0.4699], ["N", 0.6667, 0.1667, 0.4699], ["N", 0.8333, 0.5, 0.4699], ["N", 0.0, 0.8333, 0.4699], ["N", 1.0, 0.3333, 0.4699], ["Ga", 0.1667, 0.6667, 0.4285], ["Ga", 0.3333, 1.0, 0.4285], ["Ga", 0.1667, 0.1667, 0.4285], ["Ga", 0.3333, 0.5, 0.4285], ["Ga", 0.5, 0.8333, 0.4285], ["Ga", 0.5, 0.3333, 0.4285], ["Ga", 0.6667, 0.6667, 0.4285], ["Ga", 0.8333, 1.0, 0.4285], ["Ga", 0.6667, 0.1667, 0.4285], ["Ga", 0.8333, 0.5, 0.4285], ["Ga", 0.0, 0.8333, 0.4285], ["Ga", 1.0, 0.3333, 0.4285], ["N", 0.0, 0.5, 0.415], ["N", 0.1667, 0.8333, 0.415], ["N", 0.0, 0.0, 0.415], ["N", 0.1667, 0.3333, 0.415], ["N", 0.3333, 0.6667, 0.415], ["N", 0.3333, 0.1667, 0.415], ["N", 0.5, 0.5, 0.415], ["N", 0.6667, 0.8333, 0.415], ["N", 0.5, 0.0, 0.415], ["N", 0.6667, 0.3333, 0.415], ["N", 0.8333, 0.6667, 0.415], ["N", 0.8333, 0.1667, 0.415], ["Ga", 0.0, 0.5, 0.3736], ["Ga", 0.1667, 0.8333, 0.3736], ["Ga", 0.0, 0.0, 0.3736], ["Ga", 0.1667, 0.3333, 0.3736], ["Ga", 0.3333, 0.6667, 0.3736], ["Ga", 0.3333, 0.1667, 0.3736], ["Ga", 0.5, 0.5, 0.3736], ["Ga", 0.6667, 0.8333, 0.3736], ["Ga", 0.5, 0.0, 0.3736], ["Ga", 0.6667, 0.3333, 0.3736], ["Ga", 0.8333, 0.6667, 0.3736], ["Ga", 0.8333, 0.1667, 0.3736], ["N", 0.1667, 0.6667, 0.36], ["N", 0.3333, 1.0, 0.36], ["N", 0.1667, 0.1667, 0.36], ["N", 0.3333, 0.5, 0.36], ["N", 0.5, 0.8333, 0.36], ["N", 0.5, 0.3333, 0.36], ["N", 0.6667, 0.6667, 0.36], ["N", 0.8333, 1.0, 0.36], ["N", 0.6667, 0.1667, 0.36], ["N", 0.8333, 0.5, 0.36], ["N", 0.0, 0.8333, 0.36], ["N", 1.0, 0.3333, 0.36], ["H", 0.3333, 1.0, 0.3385], ["H", 0.1667, 0.1667, 0.3385], ["H", 0.3333, 0.5, 0.3385], ["H", 0.5, 0.8333, 0.3385], ["H", 0.6667, 0.6667, 0.3385], ["H", 0.6667, 0.1667, 0.3385], ["H", 0.8333, 0.5, 0.3385], ["H", 0.0, 0.8333, 0.3385], ["H", 1.0, 0.3333, 0.3385], ["Ga", 0.9936, 0.4984, 0.0002], ["Ga", 0.1569, 0.8223, 0.9998], ["Ga", 0.9942, 0.9931, 0.0009], ["Ga", 0.1574, 0.3281, 0.9991], ["Ga", 0.3294, 0.6644, 0.9996], ["Ga", 0.3275, 0.1635, 0.9994], ["Ga", 0.4882, 0.4929, 0.0007], ["Ga", 0.6551, 0.8279, 0.0008], ["Ga", 0.4938, 0.9933, 0.9974], ["Ga", 0.6552, 0.3307, 0.0024], ["Ga", 0.8265, 0.663, 0.0008], ["Ga", 0.8274, 0.1593, 0.0024], ["N", 0.1604, 0.6612, 0.0135], ["N", 0.3259, 0.9924, 0.0115], ["N", 0.1599, 0.1631, 0.0132], ["N", 0.3225, 0.4939, 0.0138], ["N", 0.4946, 0.8328, 0.0143], ["N", 0.489, 0.3286, 0.0149], ["N", 0.6574, 0.6623, 0.0133], ["N", 0.8259, 0.991, 0.0141], ["N", 0.6581, 0.1611, 0.0132], ["N", 0.8274, 0.4959, 0.014], ["N", 0.9963, 0.8281, 0.014], ["N", 0.9934, 0.3314, 0.0131], ["Ga", 0.1664, 0.6662, 0.0549], ["Ga", 0.3329, 0.9991, 0.054], ["Ga", 0.1664, 0.1669, 0.0546], ["Ga", 0.3319, 0.4993, 0.0548], ["Ga", 0.4995, 0.8338, 0.0551], ["Ga", 0.4983, 0.3329, 0.0556], ["Ga", 0.6654, 0.6662, 0.0549], ["Ga", 0.8324, 0.9983, 0.0553], ["Ga", 0.6647, 0.1652, 0.0548], ["Ga", 0.8331, 0.4997, 0.0552], ["Ga", 0.0001, 0.8328, 0.0552], ["Ga", 0.0002, 0.3338, 0.0549], ["N", 0.0, 0.5, 0.0684], ["N", 0.1667, 0.8333, 0.0684], ["N", 0.0, 0.0, 0.0684], ["N", 0.1667, 0.3333, 0.0684], ["N", 0.3333, 0.6667, 0.0684], ["N", 0.3333, 0.1667, 0.0684], ["N", 0.5, 0.5, 0.0684], ["N", 0.6667, 0.8333, 0.0684], ["N", 0.5, 0.0, 0.0684], ["N", 0.6667, 0.3333, 0.0684], ["N", 0.8333, 0.6667, 0.0684], ["N", 0.8333, 0.1667, 0.0684], ["Ga", 0.0, 0.5, 0.1098], ["Ga", 0.1667, 0.8333, 0.1098], ["Ga", 0.0, 0.0, 0.1098], ["Ga", 0.1667, 0.3333, 0.1098], ["Ga", 0.3333, 0.6667, 0.1098], ["Ga", 0.3333, 0.1667, 0.1098], ["Ga", 0.5, 0.5, 0.1098], ["Ga", 0.6667, 0.8333, 0.1098], ["Ga", 0.5, 0.0, 0.1098], ["Ga", 0.6667, 0.3333, 0.1098], ["Ga", 0.8333, 0.6667, 0.1098], ["Ga", 0.8333, 0.1667, 0.1098], ["N", 0.1667, 0.6667, 0.1234], ["N", 0.3333, 1.0, 0.1234], ["N", 0.1667, 0.1667, 0.1234], ["N", 0.3333, 0.5, 0.1234], ["N", 0.5, 0.8333, 0.1234], ["N", 0.5, 0.3333, 0.1234], ["N", 0.6667, 0.6667, 0.1234], ["N", 0.8333, 1.0, 0.1234], ["N", 0.6667, 0.1667, 0.1234], ["N", 0.8333, 0.5, 0.1234], ["N", 0.0, 0.8333, 0.1234], ["N", 1.0, 0.3333, 0.1234], ["Ga", 0.1667, 0.6667, 0.1647], ["Ga", 0.3333, 1.0, 0.1647], ["Ga", 0.1667, 0.1667, 0.1647], ["Ga", 0.3333, 0.5, 0.1647], ["Ga", 0.5, 0.8333, 0.1647], ["Ga", 0.5, 0.3333, 0.1647], ["Ga", 0.6667, 0.6667, 0.1647], ["Ga", 0.8333, 1.0, 0.1647], ["Ga", 0.6667, 0.1667, 0.1647], ["Ga", 0.8333, 0.5, 0.1647], ["Ga", 0.0, 0.8333, 0.1647], ["Ga", 1.0, 0.3333, 0.1647], ["N", 0.0, 0.5, 0.1783], ["N", 0.1667, 0.8333, 0.1783], ["N", 0.0, 0.0, 0.1783], ["N", 0.1667, 0.3333, 0.1783], ["N", 0.3333, 0.6667, 0.1783], ["N", 0.3333, 0.1667, 0.1783], ["N", 0.5, 0.5, 0.1783], ["N", 0.6667, 0.8333, 0.1783], ["N", 0.5, 0.0, 0.1783], ["N", 0.6667, 0.3333, 0.1783], ["N", 0.8333, 0.6667, 0.1783], ["N", 0.8333, 0.1667, 0.1783], ["Ga", 0.0, 0.5, 0.2197], ["Ga", 0.1667, 0.8333, 0.2197], ["Ga", 0.0, 0.0, 0.2197], ["Ga", 0.1667, 0.3333, 0.2197], ["Ga", 0.3333, 0.6667, 0.2197], ["Ga", 0.3333, 0.1667, 0.2197], ["Ga", 0.5, 0.5, 0.2197], ["Ga", 0.6667, 0.8333, 0.2197], ["Ga", 0.5, 0.0, 0.2197], ["Ga", 0.6667, 0.3333, 0.2197], ["Ga", 0.8333, 0.6667, 0.2197], ["Ga", 0.8333, 0.1667, 0.2197], ["N", 0.1667, 0.6667, 0.2332], ["N", 0.3333, 1.0, 0.2332], ["N", 0.1667, 0.1667, 0.2332], ["N", 0.3333, 0.5, 0.2332], ["N", 0.5, 0.8333, 0.2332], ["N", 0.5, 0.3333, 0.2332], ["N", 0.6667, 0.6667, 0.2332], ["N", 0.8333, 1.0, 0.2332], ["N", 0.6667, 0.1667, 0.2332], ["N", 0.8333, 0.5, 0.2332], ["N", 0.0, 0.8333, 0.2332], ["N", 1.0, 0.3333, 0.2332], ["H", 0.3333, 1.0, 0.2548], ["H", 0.1667, 0.1667, 0.2548], ["H", 0.3333, 0.5, 0.2548], ["H", 0.5, 0.8333, 0.2548], ["H", 0.6667, 0.6667, 0.2548], ["H", 0.6667, 0.1667, 0.2548], ["H", 0.8333, 0.5, 0.2548], ["H", 0.0, 0.8333, 0.2548], ["H", 1.0, 0.3333, 0.2548], ["O", 0.1326, 0.8273, 0.6296], ["Mg", 0.2879, 0.8474, 0.7947], ["Si", 0.7068, 0.0893, 0.8466], ["Mg", 0.8153, 0.1909, 0.7835], ["N", 0.2476, 0.657, 0.8646], ["O", 0.4282, 0.2577, 0.8151], ["O", 0.3227, 0.5181, 0.9045], ["O", 0.1337, 0.6638, 0.8142], ["Mg", 0.0478, 0.6186, 0.8762], ["Mg", 0.3505, 0.5286, 0.6501], ["O", 0.012, 0.4834, 0.6318], ["O", 0.1659, 0.6267, 0.9157], ["N", 0.7552, 0.1, 0.8817], ["O", 0.7767, 0.549, 0.6965], ["Si", 0.7805, 0.6348, 0.9004], ["Mg", 0.8348, 0.6127, 0.7382], ["N", 0.651, 0.4939, 0.9158], ["O", 0.2039, 0.3582, 0.7224], ["N", 0.3456, 0.6764, 0.961], ["Si", 0.6624, 0.6884, 0.6449], ["N", 0.3147, 0.8194, 0.72], ["O", 0.3218, 0.1573, 0.9605], ["Si", 0.621, 0.8292, 0.6951], ["O", 0.623, 0.1832, 0.8484], ["Si", 0.5662, 0.7735, 0.815], ["Si", 0.6005, 0.9024, 0.7559], ["Mg", 0.6496, 0.6452, 0.9448], ["N", 0.9488, 0.6531, 0.9121], ["O", 0.634, 0.8264, 0.9583], ["Mg", 0.765, 0.3073, 0.8833], ["O", 0.4113, 0.0827, 0.9012], ["N", 0.7607, 0.6666, 0.867], ["Mg", 0.6741, 0.1799, 0.9519], ["O", 0.7995, 0.3085, 0.9228], ["Si", 0.3093, 0.6553, 0.8974], ["O", 0.9733, 0.2964, 0.7581], ["Mg", 0.6809, 0.6747, 0.7732], ["N", 0.1318, 0.0854, 0.7976], ["O", 0.3574, 0.0711, 0.7766], ["O", 0.9862, 0.9839, 0.9621], ["O", 0.8216, 0.1447, 0.9637], ["Si", 0.0636, 0.6492, 0.937], ["O", 0.1746, 0.7079, 0.6743], ["O", 0.3036, 0.2528, 0.9095], ["Si", 0.0222, 0.3491, 0.6449], ["O", 0.6431, 0.2062, 0.7849], ["Mg", 0.7872, 0.4708, 0.9413], ["Mg", 0.1203, 0.2159, 0.7547], ["O", 0.9644, 0.8817, 0.6806], ["Si", 0.5105, 0.1058, 0.7649], ["O", 0.6334, 0.3213, 0.9639], ["Mg", 0.1446, 0.1494, 0.9418], ["O", 0.5293, 0.1492, 0.6768], ["O", 0.1416, 0.7756, 0.7651], ["O", 0.5282, 0.157, 0.7328], ["O", 0.8194, 0.3177, 0.7189], ["Mg", 0.6415, 0.3122, 0.7034], ["Si", 0.9409, 0.4119, 0.7424], ["Mg", 0.4056, 0.1176, 0.8435], ["O", 0.0356, 0.7646, 0.7175], ["O", 0.8872, 0.4934, 0.7624], ["O", 0.337, 0.6717, 0.6297], ["N", 0.6287, 0.9158, 0.8379], ["Mg", 0.0593, 0.9933, 0.8369], ["Si", 0.5115, 0.1679, 0.6436], ["O", 0.571, 0.807, 0.7283], ["Si", 0.7885, 0.6682, 0.8327], ["Mg", 0.6222, 0.9697, 0.6519], ["Mg", 0.4852, 0.3376, 0.9386], ["Mg", 0.7415, 0.8379, 0.8748], ["Mg", 0.1719, 0.6797, 0.636], ["O", 0.3589, 0.1471, 0.6331], ["O", 0.8859, 0.2038, 0.6341], ["O", 0.0442, 0.3625, 0.6796], ["Mg", 0.8096, 0.137, 0.7162], ["O", 0.9895, 0.5122, 0.9589], ["O", 0.7685, 0.5282, 0.8167], ["N", 0.6937, 0.8459, 0.633], ["N", 0.4577, 0.8059, 0.9086], ["O", 0.9252, 0.9964, 0.8671], ["O", 0.6394, 0.3122, 0.6319], ["Mg", 0.1707, 0.9983, 0.6504], ["O", 0.3511, 0.942, 0.8302], ["O", 0.9467, 0.7912, 0.8249], ["O", 0.6581, 0.6904, 0.8178], ["N", 0.0937, 0.5417, 0.7268], ["O", 0.2222, 0.0152, 0.6921], ["N", 0.4962, 0.9818, 0.9548], ["Mg", 0.3149, 0.4944, 0.9461], ["Mg", 0.2493, 0.35, 0.8821], ["Mg", 0.5465, 0.0147, 0.9024], ["O", 0.0561, 0.013, 0.7342], ["O", 0.479, 0.8247, 0.6783], ["O", 0.3223, 0.2887, 0.7651], ["Mg", 0.8241, 0.9823, 0.9447], ["O", 0.9261, 0.4297, 0.8594], ["O", 0.8745, 0.7378, 0.7699], ["Si", 0.2722, 0.1004, 0.8962], ["O", 0.8546, 0.2036, 0.827], ["Si", 0.2262, 0.605, 0.8287], ["N", 0.7487, 0.9904, 0.6867], ["O", 0.5207, 0.5479, 0.6319], ["Mg", 0.9739, 0.8327, 0.9372], ["O", 0.1371, 0.796, 0.9568], ["O", 0.4766, 0.4877, 0.9616], ["O", 0.5196, 0.0333, 0.6294], ["O", 0.0373, 0.0382, 0.632], ["O", 0.6153, 0.8109, 0.7811], ["O", 0.1711, 0.3656, 0.6328], ["Si", 0.3149, 0.7381, 0.6901], ["O", 0.7989, 0.6667, 0.6362], ["N", 0.6295, 0.6844, 0.6816], ["Si", 0.6286, 0.5528, 0.7031], ["Si", 0.3043, 0.1808, 0.7904], ["Mg", 0.9282, 0.6891, 0.6708], ["N", 0.0508, 0.2767, 0.8711], ["Mg", 0.0421, 0.9146, 0.7712], ["O", 0.9622, 0.1276, 0.9184], ["Mg", 0.3107, 0.9858, 0.9429], ["O", 0.5042, 0.3932, 0.6958], ["O", 0.4858, 0.9429, 0.7679], ["O", 0.8229, 0.6623, 0.9626], ["Mg", 0.4079, 0.3975, 0.7321], ["Si", 0.9261, 0.1238, 0.8846], ["O", 0.3006, 0.576, 0.6895], ["N", 0.3929, 0.6875, 0.8167], ["Si", 0.9938, 0.3399, 0.8457], ["O", 0.1541, 0.9869, 0.9173], ["Mg", 0.3916, 0.0249, 0.7058], ["Mg", 0.6333, 0.3336, 0.8125], ["Si", 0.071, 0.9298, 0.7075], ["Mg", 0.9631, 0.2975, 0.9395], ["Si", 0.4762, 0.8177, 0.9462], ["Mg", 0.8813, 0.9769, 0.6574], ["O", 0.7895, 0.7877, 0.9156], ["O", 0.7456, 0.0463, 0.7535], ["O", 0.2372, 0.1004, 0.8633], ["O", 0.1446, 0.3239, 0.959], ["Mg", 0.4155, 0.8369, 0.8483], ["N", 0.617, 0.5629, 0.7383], ["Si", 0.1527, 0.7249, 0.7332], ["Mg", 0.962, 0.6417, 0.7937], ["Si", 0.1572, 0.4551, 0.7056], ["O", 0.1268, 0.4328, 0.8251]]}, "structure_after_r2scan": {"lattice_angstrom": [[9.567, 5.524, 0.0], [-9.567, 5.524, 0.0], [0.0, 0.0, 47.296]], "sites_fractional": [["Ga", 0.0002, 0.4981, 0.5916], ["Ga", 0.1625, 0.8401, 0.5921], ["Ga", 0.0049, 0.0076, 0.595], ["Ga", 0.1726, 0.3378, 0.5927], ["Ga", 0.3427, 0.6712, 0.5918], ["Ga", 0.3383, 0.1685, 0.5939], ["Ga", 0.5066, 0.507, 0.5926], ["Ga", 0.675, 0.8404, 0.5942], ["Ga", 0.5035, 0.0027, 0.5906], ["Ga", 0.6684, 0.3353, 0.594], ["Ga", 0.8345, 0.6727, 0.5956], ["Ga", 0.8416, 0.1733, 0.594], ["N", 0.168, 0.67, 0.5803], ["N", 0.3348, 0.0021, 0.579], ["N", 0.1747, 0.1725, 0.5802], ["N", 0.3384, 0.5018, 0.5791], ["N", 0.5075, 0.8386, 0.579], ["N", 0.5025, 0.3372, 0.5803], ["N", 0.6717, 0.6712, 0.5793], ["N", 0.8399, 0.0083, 0.58], ["N", 0.6747, 0.1724, 0.5795], ["N", 0.8349, 0.5046, 0.5814], ["N", 0.9952, 0.837, 0.5795], ["N", 0.0056, 0.3362, 0.5788], ["Ga", 0.167, 0.6674, 0.5386], ["Ga", 0.3332, 0.0003, 0.538], ["Ga", 0.1676, 0.167, 0.5388], ["Ga", 0.3339, 0.4997, 0.5381], ["Ga", 0.5017, 0.834, 0.5381], ["Ga", 0.4998, 0.3337, 0.5387], ["Ga", 0.6679, 0.6677, 0.5385], ["Ga", 0.8344, 0.0012, 0.5389], ["Ga", 0.6688, 0.168, 0.5384], ["Ga", 0.833, 0.5013, 0.539], ["Ga", 0.9981, 0.8336, 0.5386], ["Ga", 0.0004, 0.3329, 0.5379], ["N", 0.0, 0.5, 0.5248], ["N", 0.1667, 0.8333, 0.5248], ["N", 0.0, 0.0, 0.5248], ["N", 0.1667, 0.3333, 0.5248], ["N", 0.3333, 0.6667, 0.5248], ["N", 0.3333, 0.1667, 0.5248], ["N", 0.5, 0.5, 0.5248], ["N", 0.6667, 0.8333, 0.5248], ["N", 0.5, 0.0, 0.5248], ["N", 0.6667, 0.3333, 0.5248], ["N", 0.8333, 0.6667, 0.5248], ["N", 0.8333, 0.1667, 0.5248], ["Ga", 0.0, 0.5, 0.4834], ["Ga", 0.1667, 0.8333, 0.4834], ["Ga", 0.0, 0.0, 0.4834], ["Ga", 0.1667, 0.3333, 0.4834], ["Ga", 0.3333, 0.6667, 0.4834], ["Ga", 0.3333, 0.1667, 0.4834], ["Ga", 0.5, 0.5, 0.4834], ["Ga", 0.6667, 0.8333, 0.4834], ["Ga", 0.5, 0.0, 0.4834], ["Ga", 0.6667, 0.3333, 0.4834], ["Ga", 0.8333, 0.6667, 0.4834], ["Ga", 0.8333, 0.1667, 0.4834], ["N", 0.1667, 0.6667, 0.4699], ["N", 0.3333, 1.0, 0.4699], ["N", 0.1667, 0.1667, 0.4699], ["N", 0.3333, 0.5, 0.4699], ["N", 0.5, 0.8333, 0.4699], ["N", 0.5, 0.3333, 0.4699], ["N", 0.6667, 0.6667, 0.4699], ["N", 0.8333, 1.0, 0.4699], ["N", 0.6667, 0.1667, 0.4699], ["N", 0.8333, 0.5, 0.4699], ["N", 0.0, 0.8333, 0.4699], ["N", 1.0, 0.3333, 0.4699], ["Ga", 0.1667, 0.6667, 0.4285], ["Ga", 0.3333, 1.0, 0.4285], ["Ga", 0.1667, 0.1667, 0.4285], ["Ga", 0.3333, 0.5, 0.4285], ["Ga", 0.5, 0.8333, 0.4285], ["Ga", 0.5, 0.3333, 0.4285], ["Ga", 0.6667, 0.6667, 0.4285], ["Ga", 0.8333, 1.0, 0.4285], ["Ga", 0.6667, 0.1667, 0.4285], ["Ga", 0.8333, 0.5, 0.4285], ["Ga", 0.0, 0.8333, 0.4285], ["Ga", 1.0, 0.3333, 0.4285], ["N", 0.0, 0.5, 0.415], ["N", 0.1667, 0.8333, 0.415], ["N", 0.0, 0.0, 0.415], ["N", 0.1667, 0.3333, 0.415], ["N", 0.3333, 0.6667, 0.415], ["N", 0.3333, 0.1667, 0.415], ["N", 0.5, 0.5, 0.415], ["N", 0.6667, 0.8333, 0.415], ["N", 0.5, 0.0, 0.415], ["N", 0.6667, 0.3333, 0.415], ["N", 0.8333, 0.6667, 0.415], ["N", 0.8333, 0.1667, 0.415], ["Ga", 0.0, 0.5, 0.3736], ["Ga", 0.1667, 0.8333, 0.3736], ["Ga", 0.0, 0.0, 0.3736], ["Ga", 0.1667, 0.3333, 0.3736], ["Ga", 0.3333, 0.6667, 0.3736], ["Ga", 0.3333, 0.1667, 0.3736], ["Ga", 0.5, 0.5, 0.3736], ["Ga", 0.6667, 0.8333, 0.3736], ["Ga", 0.5, 0.0, 0.3736], ["Ga", 0.6667, 0.3333, 0.3736], ["Ga", 0.8333, 0.6667, 0.3736], ["Ga", 0.8333, 0.1667, 0.3736], ["N", 0.1667, 0.6667, 0.36], ["N", 0.3333, 1.0, 0.36], ["N", 0.1667, 0.1667, 0.36], ["N", 0.3333, 0.5, 0.36], ["N", 0.5, 0.8333, 0.36], ["N", 0.5, 0.3333, 0.36], ["N", 0.6667, 0.6667, 0.36], ["N", 0.8333, 1.0, 0.36], ["N", 0.6667, 0.1667, 0.36], ["N", 0.8333, 0.5, 0.36], ["N", 0.0, 0.8333, 0.36], ["N", 1.0, 0.3333, 0.36], ["H", 0.3333, 1.0, 0.3385], ["H", 0.1667, 0.1667, 0.3385], ["H", 0.3333, 0.5, 0.3385], ["H", 0.5, 0.8333, 0.3385], ["H", 0.6667, 0.6667, 0.3385], ["H", 0.6667, 0.1667, 0.3385], ["H", 0.8333, 0.5, 0.3385], ["H", 0.0, 0.8333, 0.3385], ["H", 1.0, 0.3333, 0.3385], ["Ga", 0.9971, 0.4984, 0.0002], ["Ga", 0.1613, 0.8231, 0.9998], ["Ga", 0.9976, 0.9923, 0.0009], ["Ga", 0.161, 0.3292, 0.9984], ["Ga", 0.3344, 0.6653, 0.9994], ["Ga", 0.3306, 0.1642, 0.9996], ["Ga", 0.4932, 0.4932, 0.9991], ["Ga", 0.6581, 0.8287, 0.0001], ["Ga", 0.4975, 0.9936, 0.9987], ["Ga", 0.6591, 0.331, 0.0021], ["Ga", 0.8295, 0.6625, 0.0003], ["Ga", 0.8325, 0.1608, 0.0019], ["N", 0.1643, 0.6614, 0.0135], ["N", 0.3285, 0.9933, 0.0122], ["N", 0.1624, 0.1637, 0.0131], ["N", 0.3278, 0.4937, 0.0132], ["N", 0.4986, 0.8323, 0.0148], ["N", 0.4933, 0.3301, 0.0146], ["N", 0.6606, 0.6628, 0.0128], ["N", 0.8292, 0.9914, 0.0138], ["N", 0.6634, 0.1628, 0.0135], ["N", 0.8308, 0.4964, 0.014], ["N", 0.9989, 0.8268, 0.0139], ["N", 0.9976, 0.3323, 0.0131], ["Ga", 0.1668, 0.6663, 0.0548], ["Ga", 0.3329, 0.9991, 0.0541], ["Ga", 0.1666, 0.1672, 0.0544], ["Ga", 0.3326, 0.499, 0.0543], ["Ga", 0.5, 0.8336, 0.0552], ["Ga", 0.4987, 0.3333, 0.0552], ["Ga", 0.6654, 0.6662, 0.0544], ["Ga", 0.8324, 0.9982, 0.055], ["Ga", 0.6656, 0.1656, 0.0547], ["Ga", 0.8335, 0.4998, 0.055], ["Ga", 0.0003, 0.8325, 0.055], ["Ga", 0.0007, 0.3339, 0.0547], ["N", 0.0, 0.5, 0.0684], ["N", 0.1667, 0.8333, 0.0684], ["N", 0.0, 0.0, 0.0684], ["N", 0.1667, 0.3333, 0.0684], ["N", 0.3333, 0.6667, 0.0684], ["N", 0.3333, 0.1667, 0.0684], ["N", 0.5, 0.5, 0.0684], ["N", 0.6667, 0.8333, 0.0684], ["N", 0.5, 0.0, 0.0684], ["N", 0.6667, 0.3333, 0.0684], ["N", 0.8333, 0.6667, 0.0684], ["N", 0.8333, 0.1667, 0.0684], ["Ga", 0.0, 0.5, 0.1098], ["Ga", 0.1667, 0.8333, 0.1098], ["Ga", 0.0, 0.0, 0.1098], ["Ga", 0.1667, 0.3333, 0.1098], ["Ga", 0.3333, 0.6667, 0.1098], ["Ga", 0.3333, 0.1667, 0.1098], ["Ga", 0.5, 0.5, 0.1098], ["Ga", 0.6667, 0.8333, 0.1098], ["Ga", 0.5, 0.0, 0.1098], ["Ga", 0.6667, 0.3333, 0.1098], ["Ga", 0.8333, 0.6667, 0.1098], ["Ga", 0.8333, 0.1667, 0.1098], ["N", 0.1667, 0.6667, 0.1234], ["N", 0.3333, 1.0, 0.1234], ["N", 0.1667, 0.1667, 0.1234], ["N", 0.3333, 0.5, 0.1234], ["N", 0.5, 0.8333, 0.1234], ["N", 0.5, 0.3333, 0.1234], ["N", 0.6667, 0.6667, 0.1234], ["N", 0.8333, 1.0, 0.1234], ["N", 0.6667, 0.1667, 0.1234], ["N", 0.8333, 0.5, 0.1234], ["N", 0.0, 0.8333, 0.1234], ["N", 1.0, 0.3333, 0.1234], ["Ga", 0.1667, 0.6667, 0.1647], ["Ga", 0.3333, 1.0, 0.1647], ["Ga", 0.1667, 0.1667, 0.1647], ["Ga", 0.3333, 0.5, 0.1647], ["Ga", 0.5, 0.8333, 0.1647], ["Ga", 0.5, 0.3333, 0.1647], ["Ga", 0.6667, 0.6667, 0.1647], ["Ga", 0.8333, 1.0, 0.1647], ["Ga", 0.6667, 0.1667, 0.1647], ["Ga", 0.8333, 0.5, 0.1647], ["Ga", 0.0, 0.8333, 0.1647], ["Ga", 1.0, 0.3333, 0.1647], ["N", 0.0, 0.5, 0.1783], ["N", 0.1667, 0.8333, 0.1783], ["N", 0.0, 0.0, 0.1783], ["N", 0.1667, 0.3333, 0.1783], ["N", 0.3333, 0.6667, 0.1783], ["N", 0.3333, 0.1667, 0.1783], ["N", 0.5, 0.5, 0.1783], ["N", 0.6667, 0.8333, 0.1783], ["N", 0.5, 0.0, 0.1783], ["N", 0.6667, 0.3333, 0.1783], ["N", 0.8333, 0.6667, 0.1783], ["N", 0.8333, 0.1667, 0.1783], ["Ga", 0.0, 0.5, 0.2197], ["Ga", 0.1667, 0.8333, 0.2197], ["Ga", 0.0, 0.0, 0.2197], ["Ga", 0.1667, 0.3333, 0.2197], ["Ga", 0.3333, 0.6667, 0.2197], ["Ga", 0.3333, 0.1667, 0.2197], ["Ga", 0.5, 0.5, 0.2197], ["Ga", 0.6667, 0.8333, 0.2197], ["Ga", 0.5, 0.0, 0.2197], ["Ga", 0.6667, 0.3333, 0.2197], ["Ga", 0.8333, 0.6667, 0.2197], ["Ga", 0.8333, 0.1667, 0.2197], ["N", 0.1667, 0.6667, 0.2332], ["N", 0.3333, 1.0, 0.2332], ["N", 0.1667, 0.1667, 0.2332], ["N", 0.3333, 0.5, 0.2332], ["N", 0.5, 0.8333, 0.2332], ["N", 0.5, 0.3333, 0.2332], ["N", 0.6667, 0.6667, 0.2332], ["N", 0.8333, 1.0, 0.2332], ["N", 0.6667, 0.1667, 0.2332], ["N", 0.8333, 0.5, 0.2332], ["N", 0.0, 0.8333, 0.2332], ["N", 1.0, 0.3333, 0.2332], ["H", 0.3333, 1.0, 0.2548], ["H", 0.1667, 0.1667, 0.2548], ["H", 0.3333, 0.5, 0.2548], ["H", 0.5, 0.8333, 0.2548], ["H", 0.6667, 0.6667, 0.2548], ["H", 0.6667, 0.1667, 0.2548], ["H", 0.8333, 0.5, 0.2548], ["H", 0.0, 0.8333, 0.2548], ["H", 1.0, 0.3333, 0.2548], ["O", 0.1303, 0.823, 0.6301], ["Mg", 0.292, 0.8463, 0.7934], ["Si", 0.7219, 0.0715, 0.8516], ["Mg", 0.8172, 0.1773, 0.7877], ["N", 0.2503, 0.6691, 0.8657], ["O", 0.4528, 0.2653, 0.8106], ["O", 0.346, 0.5379, 0.9039], ["O", 0.1538, 0.6622, 0.8123], ["Mg", 0.0526, 0.6234, 0.8773], ["Mg", 0.349, 0.5241, 0.6507], ["O", 0.0115, 0.4825, 0.6318], ["O", 0.1721, 0.6191, 0.9175], ["N", 0.7713, 0.0453, 0.8843], ["O", 0.7784, 0.5407, 0.6958], ["Si", 0.8004, 0.6371, 0.8991], ["Mg", 0.8385, 0.6074, 0.7374], ["N", 0.673, 0.4788, 0.9103], ["O", 0.1962, 0.347, 0.7223], ["N", 0.358, 0.6782, 0.9612], ["Si", 0.6619, 0.6853, 0.6453], ["N", 0.3163, 0.8113, 0.721], ["O", 0.328, 0.1599, 0.961], ["Si", 0.6248, 0.8241, 0.6959], ["O", 0.6207, 0.1416, 0.8605], ["Si", 0.5746, 0.7619, 0.8169], ["Si", 0.6011, 0.8896, 0.7575], ["Mg", 0.6582, 0.6495, 0.9437], ["N", 0.963, 0.6575, 0.9133], ["O", 0.6428, 0.8299, 0.9578], ["Mg", 0.7428, 0.351, 0.886], ["O", 0.4428, 0.1183, 0.9082], ["N", 0.8044, 0.6825, 0.8656], ["Mg", 0.6777, 0.1766, 0.952], ["O", 0.7923, 0.2896, 0.9203], ["Si", 0.3182, 0.6686, 0.8982], ["O", 0.9691, 0.2877, 0.7604], ["Mg", 0.6838, 0.6721, 0.7718], ["N", 0.1474, 0.0903, 0.7976], ["O", 0.3618, 0.0641, 0.775], ["O", 0.9927, 0.9795, 0.9624], ["O", 0.8319, 0.1489, 0.9632], ["Si", 0.0739, 0.6501, 0.938], ["O", 0.1808, 0.7045, 0.6748], ["O", 0.309, 0.2596, 0.9085], ["Si", 0.0209, 0.3476, 0.645], ["O", 0.6476, 0.1988, 0.785], ["Mg", 0.7982, 0.4703, 0.9418], ["Mg", 0.1248, 0.2067, 0.7558], ["O", 0.9676, 0.8789, 0.6812], ["Si", 0.5159, 0.0957, 0.765], ["O", 0.6429, 0.3231, 0.9637], ["Mg", 0.1558, 0.1507, 0.9419], ["O", 0.5291, 0.1411, 0.6768], ["O", 0.1392, 0.768, 0.765], ["O", 0.5375, 0.1464, 0.7327], ["O", 0.8212, 0.3075, 0.7194], ["Mg", 0.6451, 0.3037, 0.7036], ["Si", 0.9372, 0.4006, 0.7437], ["Mg", 0.4412, 0.1269, 0.8397], ["O", 0.037, 0.757, 0.7169], ["O", 0.8765, 0.4795, 0.7631], ["O", 0.3359, 0.6664, 0.6297], ["N", 0.6438, 0.9139, 0.8356], ["Mg", 0.0956, 0.9996, 0.8372], ["Si", 0.5098, 0.1625, 0.6439], ["O", 0.576, 0.7995, 0.729], ["Si", 0.8145, 0.6768, 0.8309], ["Mg", 0.6239, 0.9709, 0.6536], ["Mg", 0.4953, 0.3295, 0.9363], ["Mg", 0.7813, 0.8546, 0.8746], ["Mg", 0.1734, 0.6779, 0.6366], ["O", 0.3571, 0.1419, 0.6334], ["O", 0.8844, 0.2034, 0.6338], ["O", 0.0447, 0.3625, 0.6793], ["Mg", 0.8087, 0.1251, 0.7193], ["O", 0.9918, 0.5115, 0.9593], ["O", 0.7903, 0.5338, 0.8154], ["N", 0.6929, 0.8437, 0.6336], ["N", 0.457, 0.825, 0.9096], ["O", 0.9774, 0.0094, 0.8676], ["O", 0.6371, 0.307, 0.632], ["Mg", 0.1685, 0.9937, 0.6518], ["O", 0.3725, 0.9459, 0.8271], ["O", 0.9708, 0.8006, 0.8208], ["O", 0.6784, 0.691, 0.8175], ["N", 0.0896, 0.5328, 0.7278], ["O", 0.2237, 0.0105, 0.6934], ["N", 0.5025, 0.9839, 0.958], ["Mg", 0.3245, 0.4972, 0.9452], ["Mg", 0.2575, 0.3664, 0.8829], ["Mg", 0.5747, 0.0397, 0.8996], ["O", 0.0549, 0.0037, 0.7356], ["O", 0.4819, 0.8176, 0.6791], ["O", 0.3301, 0.2814, 0.7625], ["Mg", 0.8324, 0.9854, 0.9444], ["O", 0.9206, 0.4336, 0.8625], ["O", 0.875, 0.7318, 0.7684], ["Si", 0.297, 0.112, 0.8967], ["O", 0.8579, 0.2025, 0.8323], ["Si", 0.2356, 0.6031, 0.831], ["N", 0.751, 0.9866, 0.6879], ["O", 0.5197, 0.546, 0.632], ["Mg", 0.9888, 0.8375, 0.9362], ["O", 0.146, 0.797, 0.9576], ["O", 0.4887, 0.4863, 0.9594], ["O", 0.5186, 0.0283, 0.6296], ["O", 0.0361, 0.0339, 0.6324], ["O", 0.5997, 0.7862, 0.7816], ["O", 0.1692, 0.3635, 0.6325], ["Si", 0.3186, 0.732, 0.6912], ["O", 0.798, 0.6641, 0.636], ["N", 0.6338, 0.6799, 0.682], ["Si", 0.6305, 0.5438, 0.7027], ["Si", 0.3169, 0.18, 0.7886], ["Mg", 0.9279, 0.6854, 0.671], ["N", 0.052, 0.2877, 0.8772], ["Mg", 0.0375, 0.9089, 0.7745], ["O", 0.984, 0.1208, 0.92], ["Mg", 0.3274, 0.9929, 0.9431], ["O", 0.5047, 0.3869, 0.6942], ["O", 0.4871, 0.9328, 0.7682], ["O", 0.8232, 0.6556, 0.9621], ["Mg", 0.4041, 0.3917, 0.7299], ["Si", 0.951, 0.1185, 0.8863], ["O", 0.3007, 0.5685, 0.6908], ["N", 0.405, 0.6661, 0.8225], ["Si", 0.9912, 0.3437, 0.8508], ["O", 0.175, 0.991, 0.9166], ["Mg", 0.3923, 0.0172, 0.7066], ["Mg", 0.6514, 0.371, 0.7965], ["Si", 0.072, 0.9235, 0.7087], ["Mg", 0.968, 0.2906, 0.9354], ["Si", 0.4823, 0.8254, 0.9464], ["Mg", 0.8817, 0.9725, 0.6585], ["O", 0.7971, 0.7788, 0.9148], ["O", 0.7486, 0.0321, 0.7567], ["O", 0.2791, 0.1017, 0.863], ["O", 0.1536, 0.3274, 0.9585], ["Mg", 0.4297, 0.8413, 0.8481], ["N", 0.6179, 0.5484, 0.7381], ["Si", 0.1526, 0.7175, 0.7333], ["Mg", 0.9777, 0.6395, 0.7927], ["Si", 0.1532, 0.4482, 0.7062], ["O", 0.1251, 0.4312, 0.83]]}, "definitions": "The barrier for holes is the channel's valence edge less the insulator's, and that for electrons is the insulator's conduction edge less the channel's. By our own rule, the glass's valence edge passes over one filled level for every 20 anions, which in oxides usually puts it 0.2 to 0.7 eV under the highest, and with nitrogen can put it further. Its conduction edge passes over up to as many empty levels that are spread over fewer than ten atoms.", "run_times": ["r²SCAN and HSE06 on the channel's crystal (4 atoms): 11 s on 16 vCPUs (Intel Xeon).", "melt, quench and vibrations of the glass with PET-MAD, 6 runs (125 atoms): 2,626 to 3,524 s each on 4 vCPUs (AMD EPYC).", "r²SCAN relaxation of the glass in the DFT code, 6 runs (125 atoms): 134 to 455 s each on 16 vCPUs (AMD EPYC, Intel Xeon).", "levels of the glass in the DFT code, once with HSE06 and twice with dielectric-dependent PBE0, 6 runs (125 atoms): 234 to 472 s each on 16 vCPUs (AMD EPYC, Intel Xeon).", "melt and quench of the insulator on the channel with PET-MAD, 10 runs (312 atoms): 884 to 1,759 s each on 16 vCPUs (AMD EPYC, Intel Xeon).", "r²SCAN relaxation of the stack in the DFT code, 10 runs (402 atoms): 502 to 1,183 s each on 16 vCPUs (AMD EPYC, Intel Xeon)."]}